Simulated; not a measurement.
{"formula": "BaAl2GeS6", "space_group": "P1", "property": "piezoelectric response", "method": {"name": "r²SCAN, from the Berry phases and stresses of strained cells, the Born charges and the vibrations at Γ, at 0 K", "program": "dft", "known_error": "In our tests of r²SCAN on three crystals like wurtzite, d₃₃ was 2 to 20% from the measured one, and a soft crystal's coefficients, or those whose electrons' and atoms' parts largely cancel, can be much further off."}, "notes": ["The coefficients are the independent ones of one domain, in Voigt's notation, with x along a and y in the plane of a and b. e is for a held strain, and d for a free crystal. Both change sign in the inverted crystal.", "The remaining notes are on the crystal's structure and ground state.", "The gap in r²SCAN is typically 20 to 30% too narrow, by our tests."], "values": {"largest_longitudinal_e_C_per_m2": 0.66, "largest_longitudinal_d_pC_per_N": 16.7, "largest_shear_d_pC_per_N": 31.7, "size_of_hydrostatic_d_pC_per_N": 5.8, "largest_longitudinal_g_mV_m_per_N": 145, "largest_thickness_coupling_k2_percent": 5.0, "largest_shear_thickness_coupling_k2_percent": 7.8, "largest_clamped_film_e31f_C_per_m2": 0.48, "largest_harvesting_figure_GPa": 1.9, "e_C_per_m2": {"e11": -0.03, "e12": 0.05, "e13": -0.07, "e14": 0.19, "e15": 0.29, "e16": -0.06, "e21": -0.14, "e22": 0.2, "e23": 0.18, "e24": 0.04, "e25": 0.21, "e26": 0.06, "e31": 0.09, "e32": 0.01, "e33": 0.42, "e34": 0.21, "e35": 0.03, "e36": 0.16}, "d_pC_per_N": {"d11": 1.0, "d12": -1.1, "d13": -2.6, "d14": 5.0, "d15": 27.3, "d16": -9.7, "d21": -2.9, "d22": 3.5, "d23": 0.5, "d24": -0.9, "d25": 16.1, "d26": 2.4, "d31": -1.1, "d32": -1.3, "d33": 7.3, "d34": 12.2, "d35": -6.6, "d36": 8.1}}, "structure": {"cell": {"a": 6.237, "b": 6.273, "c": 6.379, "alpha": 99.54, "beta": 102.23, "gamma": 99.3}, "sites": [["Ba", "1a", 0, 0, 0], ["Al", "1a", 0.2039, 0.4771, 0.5888], ["Al", "1a", 0.4669, 0.6142, 0.1742], ["Ge", "1a", 0.6193, 0.1909, 0.4481], ["S", "1a", 0.1377, 0.5661, 0.2599], ["S", "1a", 0.2957, 0.1409, 0.5404], ["S", "1a", 0.4289, 0.7396, 0.8628], ["S", "1a", 0.5686, 0.2819, 0.1229], ["S", "1a", 0.7464, 0.8777, 0.4145], ["S", "1a", 0.8879, 0.4154, 0.7156]], "relaxed_in": "r²SCAN", "starting_structure": "a guess, made by putting other elements into another crystal's structure, and relaxing or resizing it with learned potentials"}, "ground_state": {"method": "r²SCAN", "program": "dft", "energy_above_hull_meV_per_atom": 6, "magnetic_order": "none"}, "notes_on_the_results": {"notes": ["Elastic constants, with the atoms free and no field: C₁₁ = 73.3, C₁₂ = 21.2, C₁₃ = 12.5, C₂₂ = 70.4, C₂₃ = 21.4, C₃₃ = 71.5, C₄₄ = 21.1, C₅₅ = 12.1 and C₆₆ = 18.5 GPa, among others.", "The longitudinal e is largest in size along (x, y, z) = (0.38, 0.48, 0.79), at +0.66 C/m². Of that, −0.39 comes from the electrons with the atoms held, and +1.05 from the atoms' shifts.", "A plate's most nearly longitudinal thickness vibration has a coupling k² of up to 5.0%, with the plate's normal along (x, y, z) = (0.37, 0.45, 0.81). Along it, the static permittivity with the cell held is 13.1, and the stiffness against stretching is 72 GPa. A shear thickness vibration's k² is up to 7.8%, with the normal along (x, y, z) = (0.99, 0.05, −0.14). Its motion is along (x, y, z) = (0.10, −0.44, 0.89), with an e of 0.32 C/m² in size and a stiffness at zero field of 10.4 GPa. The static permittivity along that normal is 12.9.", "In a film that its substrate holds in the plane, the transverse coefficient e₃₁,f, which is the charge on its faces for a stretch in the plane, is up to 0.48 C/m² in size, with the film's normal along (x, y, z) = (0.97, −0.05, 0.25). With that normal, e₃₁,f is −0.48 C/m² for a stretch along (x, y, z) = (−0.24, −0.50, 0.84), against +0.06 for one across that. Of the −0.48, +0.33 comes from the electrons with the atoms held, and −0.81 from the atoms' shifts, to which the vibration at 56 cm⁻¹ (69% Ba and 17% S, by kinetic energy) gives −0.48. The harvesting figure e₃₁,f²/ε is up to 1.9 GPa, with the normal along (x, y, z) = (0.97, −0.09, 0.23), where the film's relative permittivity is 13.3.", "In size, the largest longitudinal d is 16.7 pC/N, along (x, y, z) = (−0.72, −0.26, 0.64). The largest voltage coefficient g of a plate with electrodes on its faces, which is d over the free crystal's permittivity, both along its normal, is 145 mV m/N, along (x, y, z) = (−0.69, −0.24, 0.68). The largest shear coefficient of any cut is 31.7 pC/N in size, with the field along (x, y, z) = (0.97, 0.23, −0.04), and the shear in a plane that contains the field. The hydrostatic coefficient, which is the polarisation that an equal pressure on all sides gives, is 5.8 pC/N in size."]}, "run_times": {"this_property": ["r²SCAN DFPT Γ-point phonons, permittivity and Born charges with their ground state (10 atoms, 48 k-points, further k-points of its own for the field's response): 33 s on 16 vCPUs (AMD EPYC).", "r²SCAN single point with Berry-phase polarisation, 13 runs (10 atoms, 4×4×4 k-mesh): 15 to 28 s each on 4 vCPUs (AMD EPYC), summing to 4.1 min.", "Together these used 25 vCPU-minutes."]}}